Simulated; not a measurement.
{"formula": "Nb3Zn3N", "space_group": "Fd-3m", "property": "relaxed structure and formation energy", "method": {"name": "r²SCAN", "program": "dft", "known_error": "On alloys and other crystals with few anions or none in our tests, it missed measured formation enthalpies by 0.05 eV per atom and volumes by 1.5% on average. Its competing phases and elements may have used any of our builds. Put on one zero, their energies agreed within 0.13 meV per atom in nine of ten, but about one magnetic run in fifty ended in another state."}, "notes": ["A learned potential took the relaxation's first steps, and DFT finished it. No distortion of lower symmetry was looked for, except any that an order of spins or orbitals brings, so the crystal may be unstable against one.", "In our tests the cohesive energies of 22 transition metals missed by 0.4 eV per atom on average, and a compound carries its elements' errors in proportion.", "The states at the Fermi level are averaged over about 0.1 eV.", "A label such as Zn1 counts that element's sites, in the structure's order.", "The formation energy is relative to bcc Nb, hcp Zn and N₂ molecules.", "Our list of phases has no other structure of this formula, so none was compared."], "structure": {"origin_choice": 2, "cell": {"a": 11.621}, "sites": [["Nb", "48f", 0.4431, 0.125, 0.125], ["Zn", "16c", 0, 0, 0], ["Zn", "32e", 0.2067, 0.2067, 0.2067], ["N", "16d", 0.5, 0.5, 0.5]], "relaxed_in": "r²SCAN", "before_relaxation": {"source": "a calculated one from the Materials Project", "space_group": "Fd-3m", "origin_choice": 2, "cell": {"a": 11.67}, "sites": [["Nb", "48f", 0.4427, 0.125, 0.125], ["Zn", "16c", 0, 0, 0], ["Zn", "32e", 0.2067, 0.2067, 0.2067], ["N", "16d", 0.5, 0.5, 0.5]]}}, "values": {"formation_energy_eV_per_atom": -0.611, "energy_above_hull_meV_per_atom": 0, "cohesive_energy_eV_per_atom": 4.68, "band_gap_eV": 0.0, "states_at_fermi_level_per_eV_per_atom": 0.58, "unenhanced_sommerfeld_coefficient_mJ_per_K2_per_mol_of_atoms": 1.36, "density_g_per_cm3": 8.28, "volume_Å3_per_atom": 14.01, "magnetic_order": "none", "dimensions_of_bonding": 3, "is_polar": false, "nearest_neighbours_Å": {"Nb–N": 2.16, "Zn–Zn": 2.51}, "neighbours": {"Nb": "2 N at 2.16 Å (144° apart), 6 Zn (2 at 2.77, 2 at 3.04 and 2 at 3.06 Å) and 8 Nb (4 at 2.99 and 4 at 3.11 Å)", "Zn1": "6 Zn at 2.51 Å and 6 Nb at 3.04 Å [icosahedron]", "Zn2": "6 Zn (3 at 2.51 and 3 at 2.69 Å) and 6 Nb (3 at 2.77 and 3 at 3.06 Å)", "N": "6 Nb at 2.16 Å [NNb₆ octahedron]"}, "lowest_mixture_of_other_formulas": [{"formula": "Nb3Zn2N", "space_group": "P4_132", "share_of_atoms": 0.643, "formation_energy_eV_per_atom": -0.673, "structure_is_by_analogy": true}, {"formula": "NbZn3", "space_group": "Pm-3m", "share_of_atoms": 0.286, "formation_energy_eV_per_atom": -0.203, "structure_is_from": "the Materials Project"}, {"formula": "NbN", "space_group": "P-62m", "share_of_atoms": 0.071, "formation_energy_eV_per_atom": -1.338, "structure_is_by_analogy": true}], "energy_above_that_mixture_meV_per_atom": -25}, "notes_on_the_results": {"notes": ["The hull is built from a list of measured and predicted phases of these elements, in the same method. Most of those were relaxed by a learned potential and then loosely by DFT, which in a few left the potential's cell as it was. Where a further search of such a phase's structure and magnetic order ended lower and lowers the hull, that result counts.", "The relaxed crystal is itself among the listed phases, one from the Materials Project, and the Materials Project or the COD lists a sample in its space group.", "No lower state came from starting with parallel or opposed spins."]}, "run_times": {"relaxation_and_ground_state": ["The learned potential PET-MAD, first guess at the structure, which DFT may not use (28 atoms): 11 s on 4 vCPUs (AMD EPYC).", "r²SCAN single point, 4 runs (28 atoms): from 15 s (5×5×5 k-mesh, light settings) to 31 s (6×6×6 k-mesh) on 4 vCPUs (AMD EPYC), summing to 82 s.", "r²SCAN single point, 9 runs (spin-polarised, light settings): from 11 s (28 atoms, 5×5×5 k-mesh) to 45 s (56 atoms, 54 k-points) on 16 vCPUs (AMD EPYC), summing to 3.1 min.", "r²SCAN relaxation (28 atoms, 5×5×5 k-mesh, 5 steps): 10 s on 16 vCPUs (AMD EPYC).", "r²SCAN single point with band energies (28 atoms, 5×5×5 k-mesh, bands at 29 k-points): 10 s on 16 vCPUs (AMD EPYC).", "Together these used 61 vCPU-minutes."]}}